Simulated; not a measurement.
{"formula": "HfGe2O6", "space_group": "C2/c", "property": "refractive index and optical absorption", "method": {"name": "r²SCAN by independent particles, moved to HSE06's gap, without excitons, local fields, phonons or spin–orbit coupling", "program": "dft", "known_error": "In our tests on 54 crystals with direct gaps over 1.2 eV, it missed the refractive index measured below the gap by 3% on average, while Abbe numbers were about a quarter too high, and absorption near the edge was often only half the measured."}, "notes": ["The remaining notes are on the crystal's structure and ground state.", "The gap in r²SCAN is typically 20 to 30% too narrow, by our tests."], "structure": {"cell": {"a": 10.188, "b": 9.296, "c": 5.649, "beta": 109.48}, "sites": [["Hf", "4e", 0, 0.107, 0.25], ["Ge", "8f", 0.2012, 0.417, 0.2504], ["O", "8f", 0.1148, 0.0626, 0.6298], ["O", "8f", 0.134, 0.4911, 0.9528], ["O", "8f", 0.1456, 0.2405, 0.2303]], "relaxed_in": "r²SCAN", "starting_structure": "a calculated one from the Alexandria database"}, "values": {"refractive_index_at_long_wavelengths": 1.75, "electronic_permittivity": 3.05, "refractive_index_at_589_nm": 1.77, "refractive_index_at_589_nm_by_polarisation": {"along c": 1.74, "along b": 1.76, "perpendicular to the bc plane": 1.8}, "birefringence_at_long_wavelengths": 0.055, "birefringence_at_589_nm": 0.059, "abbe_number": 52, "onset_of_direct_absorption_at_1_per_μm_eV": 6.3, "onset_above_band_gap_eV": 0.34, "onset_of_direct_absorption_at_10_per_μm_eV": 6.72, "direct_absorption_at_589_nm_per_μm": 0, "efficiency_of_an_ideal_solar_cell_0.5_μm_thick_by_direct_absorption_percent": 0.0}, "ground_state": {"method": "r²SCAN", "program": "dft", "energy_above_hull_meV_per_atom": 63, "magnetic_order": "none"}, "notes_on_the_results": {"notes": ["Every transition is moved up by 1.21 eV, which makes the least direct gap 5.99 eV, as in HSE06. The band gap in HSE06 is 5.96 eV, and without phonons nothing is absorbed between the two.", "The transition across r²SCAN's least direct gap, at Γ, is weak: its Kane energy 2|p|²/m is 0.04 eV, as a mean over polarisations. The first transition at that point whose mean Kane energy is 1 eV or more lies 0.29 eV higher.", "Direct absorption that is under 1 per μm, but can still matter in a thick piece, begins at the least direct gap of 5.99 eV.", "Some polarisation reaches 1 per μm at 6.27 eV, and at 6.50 eV all of them do, a spread of 0.23 eV.", "Up to 13 eV, the mean ε₂, smoothed, has peaks of 4.0 at 8.7 eV and 3.4 at 11.7 eV.", "The onsets share the error of HSE06's gap. In our tests on crystals other than halides to which it gave 4 to 6 eV, HSE06 missed 14 measured band gaps by 0.4 eV on average, nearly always too narrow, and 28 edges of absorption by as much, either way."]}, "run_times": {"this_property": ["HSE06 single point (18 atoms, 24 k-points): 46 s on 16 vCPUs (AMD EPYC).", "r²SCAN single point with independent-particle optics, 2 runs (18 atoms, 75 k-points): 24 s (1 k-point for the optics, 45 empty bands) and 7.2 min (65 empty bands) on 4 vCPUs (AMD EPYC).", "Together these used 43 vCPU-minutes."]}}